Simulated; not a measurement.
{"formula": "Sc9In2Al", "space_group": "P4/mmm", "property": "a calculation that gave no result", "of": {"calculation": "magnetocrystalline anisotropy", "settings": {"functional": "r2SCAN", "self-consistent": false}}, "method": {"name": "magnetocrystalline anisotropy, for the crystal as relaxed in r²SCAN", "program": "dft"}, "notes": ["The remaining notes are on the crystal's structure and ground state.", "r²SCAN can give a metal moments that are too large, or that the real one lacks, and can choose the wrong order."], "structure": {"cell": {"a": 4.498, "c": 13.493}, "sites": [["Sc", "1a", 0, 0, 0], ["Sc", "2e", 0, 0.5, 0.5], ["Sc", "2g", 0, 0, 0.3319], ["Sc", "4i", 0, 0.5, 0.1623], ["In", "2h", 0.5, 0.5, 0.3317], ["Al", "1c", 0.5, 0.5, 0]], "relaxed_in": "r²SCAN", "starting_structure": "a calculated one from the Alexandria database"}, "ground_state": {"method": "r²SCAN", "program": "dft", "energy_above_hull_meV_per_atom": 24, "magnetic_order": "ferromagnetic"}, "notes_on_the_results": {"notes": ["The anisotropy is not settled, since the spins' response to spin–orbit coupling could not be solved."]}, "run_times": {"this_calculation": ["r²SCAN single point with force-theorem magnetic anisotropy, stopped by an error (12 atoms, 144 k-points, spin-polarised): 38 s on 16 vCPUs (AMD EPYC)."]}}